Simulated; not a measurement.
{"formula": "Ba2B4Se13", "space_group": "P2_1/c", "property": "point defect", "of": {"defect": "B vacancy", "site": ["B", "4e", 0.4842, 0.7269, 0.3993]}, "method": {"name": "HSE06 supercell at one k-point, with the atoms held where r²SCAN left them after a search in PBEsol, and corrected for its size", "program": "VASP 6.6.1, with our DFT code for the band gap and the permittivities, and pydefect 0.10.1 for the correction"}, "notes": ["Only the nearest neighbours are listed, so longer bonds may be left out.", "The remaining notes are on the crystal's structure and ground state.", "The gap in r²SCAN is typically 20 to 30% too narrow, by our tests."], "caution": "Some of these results are doubtful; see the notes after them.", "structure": {"cell": {"a": 12.89, "b": 11.791, "c": 13.103, "beta": 103.54}, "sites": [["Ba", "4e", 0.1028, 0.1008, 0.2197], ["Ba", "4e", 0.3624, 0.5909, 0.1081], ["B", "4e", 0.0299, 0.726, 0.0876], ["B", "4e", 0.2167, 0.2204, 0.52], ["B", "4e", 0.2368, 0.7314, 0.2948], ["B", "4e", 0.4842, 0.7269, 0.3993], ["Se", "4e", 0.0395, 0.1501, 0.8381], ["Se", "4e", 0.0864, 0.1153, 0.4878], ["Se", "4e", 0.1026, 0.6823, 0.4905], ["Se", "4e", 0.1323, 0.6254, 0.1951], ["Se", "4e", 0.1655, 0.6734, 0.8915], ["Se", "4e", 0.1849, 0.1131, 0.9844], ["Se", "4e", 0.2821, 0.2061, 0.6777], ["Se", "4e", 0.2976, 0.6422, 0.7144], ["Se", "4e", 0.3107, 0.1433, 0.433], ["Se", "4e", 0.3543, 0.621, 0.3706], ["Se", "4e", 0.419, 0.1545, 0.1857], ["Se", "4e", 0.4415, 0.6087, 0.8637], ["Se", "4e", 0.4552, 0.2255, 0.9426]], "relaxed_in": "r²SCAN", "starting_structure": "a measured one from the Crystallography Open Database"}, "values": {"host_band_gap_eV": 2.25, "stable_charges": [1, 0, -1, -2], "further_charges_may_be_stable": true, "transition_levels": [{"charges": "+1/0", "above_valence_band_eV": 0.69, "below_conduction_band_eV": 1.55}, {"charges": "0/-1", "above_valence_band_eV": 1.04, "below_conduction_band_eV": 1.21}, {"charges": "-1/-2", "above_valence_band_eV": 1.83, "below_conduction_band_eV": 0.42}]}, "ground_state": {"method": "r²SCAN", "program": "our DFT code", "energy_above_hull_meV_per_atom": 0, "magnetic_order": "none"}, "notes_on_the_results": {"notes": ["Charges from +3 to −3 were calculated, in a supercell of 76 atoms whose images lie 11.8 Å apart. There, at one mean-value k-point, away from Γ, VASP relaxed 25 defect structures with PBEsol, and then, with r²SCAN, the best at each charge that the defect held. A relaxation stops, often at its first step in the second functional, once it is predicted to gain under 4 meV more in the first or 8 meV in the second, and that gain is counted. One that runs out of steps may have up to 50 meV left. The size correction (after Kumagai and Oba) uses a static permittivity of 8.4 to 11.1 by axis. Of three sites it is on the one that is lowest at a charge of +1, by 0.44 and 0.48 eV in PBEsol. Its other charges were started only there, and on another site its levels may differ. Of the four sites that B has, only three were calculated.", "VASP then ran HSE06 on five of the defect's structures and on the perfect cell, with the atoms held. Those are the states that were stable in r²SCAN or might become so, and the hybrid hasn't tested any other charge. The valence-band top is the perfect cell's highest level, moved by r²SCAN's step from its k-point to the true top, and the gap of 2.2 eV is HSE06's by our DFT code.", "As the Fermi level rises through the gap, the defect's charge goes from +1 to 0, then −1, then −2. (+1/0) lies 0.69 eV above the valence-band top and 1.55 eV below the conduction-band bottom. (0/−1) lies 1.04 eV above the valence-band top and 1.21 eV below the conduction-band bottom. (−1/−2) lies 1.83 eV above the valence-band top and 0.42 eV below the conduction-band bottom.", "Counting from the valence-band top, the study from r²SCAN's energies, in the same gap, has (+1/0) at 0.70 eV; (0/−1) at 1.06 eV; (−1/−2) at 1.72 eV.", "At a charge of +1, one Se atom nearby moves 1.5 Å towards the site, and then has 4 Se at 2.37 to 2.78 Å, and 4 atoms have between them formed 3 Se–Se bonds of 2.37 to 2.78 Å. At a charge of 0, with one unpaired electron and 58% of the atoms' spin on one Se, one Se atom nearby moves 1.1 Å towards the site, and then has 3 Se at 2.35 to 2.72 Å. At a charge of −1, one Se atom nearby moves 1.1 Å towards the site, and then has 2 Se at 2.36 to 2.48 Å, while 3 other Se atoms move 0.6 to 1.0 Å. At a charge of −2, with one unpaired electron and 78% of the atoms' spin on two Se, one Se atom nearby moves 1.1 Å towards the site, and then has 3 Se at 2.34 to 2.72 Å, while one other Se atom moves 0.9 Å away from the site.", "The study in r²SCAN has these doubts, which the hybrid hasn't tested. Two or more of the vacancy's holes can bond the anions around it in many ways, and the search began from few of those. In our tests on cations' vacancies a wider one lowered some states by over 1 eV, and changed the stable charges of 25 of 38, mostly by adding a positive one low in the gap. So at the charges that hold that many holes the energy may be too high, and a stable charge or a level may be missing or wrong.", "In the study in r²SCAN, the last electron at a charge of −2 is bound hardly more deeply, if at all, than one that traps itself in the perfect crystal, which gains 0.65 eV with its self-interaction avoided. So it may belong or pass to the host, and that charge may not be stable."], "on_the_method": {"known_error": "This sort of defect wasn't checked systematically, but donors' levels deeper than 0.1 eV were 0.3 eV from measured ones on average, and anion vacancies' 0.5 eV."}}, "run_times": {"this_property": ["Our DFT code, r²SCAN single point (76 atoms, 6 k-points): 21 s on 16 vCPUs (AMD EPYC).", "Our DFT code, HSE06 single point with band energies (76 atoms, 2 k-points, bands at 1 k-point): 45 min on 32 vCPUs (AMD EPYC).", "Our DFT code, r²SCAN single point with band energies (76 atoms, 12 k-points, bands at 4 k-points): 39 s on 16 vCPUs (AMD EPYC).", "Our DFT code, r²SCAN DFPT Γ-point phonons, permittivity and Born charges with their ground state (76 atoms, 8 k-points, further k-points of its own for the field's response): 32 min on 16 vCPUs (AMD EPYC).", "pydefect, finite-size charge corrections, 32 runs: 2 to 4 s each on 4 vCPUs, summing to 93 s.", "Its runs, timed or not, include those on the perfect crystal, and the semilocal search for the defect's structures."]}}